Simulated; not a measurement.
{"formula": "MoAs", "space_group": "Pnma", "property": "orbital make-up of the electronic states", "method": {"name": "r²SCAN, with Löwdin's projections of the states", "program": "our DFT code", "known_error": "In our tests on 61 crystals, our DFT code and VASP agreed within 0.05 eV on a centre and 1 point on a share nine times in ten, but another choice of orbitals often changes a share by 10 to 60% of itself, and typically moves a centre by 0.1 eV, or by 0.3 for an early metal's d and 0.7 for a metal's p."}, "notes": ["Our DFT code projects the states on free atoms' orbitals, made orthogonal by Löwdin's method, and our own script averages over energy, so counts and shares are approximate.", "A shell's centre is the mean energy of the middle 80% of its filled states, over all its element's atoms, and its marks are the means around their 10% and 90% points. Its count includes its share of the bonds, so a formally empty shell has one too.", "Energies are from the Fermi level, and states are counted down to −17 eV. A shell may have gaps between its marks, so its centre is a mean and needn't be a level. Weight in a distant band can pull a mark far out, and the centre too.", "Densities of states are of both spins, and are converged to about 5%, except beside narrow peaks and in dips. Those at the Fermi level are averaged over about 0.1 eV, so beside a steep edge they take in its tail.", "The rest of the states lies in shells that aren't named, such as most elements' outer s, or in no orbital, as between the atoms. Most metals' empty p shells aren't projected on, so their neighbours' counts and shares take in part of that weight.", "The remaining notes are on the crystal's structure and ground state.", "A real form can lie above another if it is made at high pressure or temperature. DFT can also misrank two forms, as r²SCAN puts rutile above anatase, and hcp Co above bcc."], "caution": "The crystal's structure or ground state is in some doubt; see the notes after the results.", "values": {"filled_shells": {"Mo 4d": {"electrons_per_atom": 5.4, "centre_eV": -2.97, "lower_mark_eV": -7.0, "upper_mark_eV": -0.6}, "As 4s": {"electrons_per_atom": 1.5, "centre_eV": -12.14, "lower_mark_eV": -13.5, "upper_mark_eV": -8.6}, "As 4p": {"electrons_per_atom": 3.4, "centre_eV": -4.45, "lower_mark_eV": -6.6, "upper_mark_eV": -2.2}}, "states_at_the_fermi_level_per_eV_per_atom": 0.51, "mean_states_per_eV_per_atom_in_ranges_from_the_fermi_level": {"−1.5 to 0 eV": 0.47, "−0.3 to 0 eV": 0.51, "0 to 0.3 eV": 0.64, "0 to 1.5 eV": 0.76}, "shares_at_the_fermi_level_percent": {"Mo 4d": 86, "As 4p": 8, "As 4s": 2, "the rest": 4}, "states_at_the_fermi_level_per_eV_per_atom_of_its_element": {"Mo 4d": 0.88, "As 4s": 0.017, "As 4p": 0.085}}, "structure": {"cell": {"a": 6.039, "b": 3.381, "c": 6.372}, "sites": [["Mo", "4c", 0.0143, 0.25, 0.1823], ["As", "4c", 0.1891, 0.25, 0.5698]], "relaxed_in": "r²SCAN", "starting_structure": "a calculated one from the Materials Project"}, "ground_state": {"method": "r²SCAN", "program": "our DFT code", "energy_above_hull_meV_per_atom": 44, "magnetic_order": "none"}, "notes_on_the_results": {"notes": ["Within 1.5 eV of the Fermi level the density of states, per eV and atom and averaged over about 0.1 eV, is highest (0.98) at +0.45 eV. Within 1.5 eV of the Fermi level it is lowest (0.36) at −1.00 eV.", "The remaining notes are on the crystal's structure and ground state.", "Another structure of this formula, one built by analogy with a form of MoP, in space group P-6m2, lies 6 meV per atom below the crystal."]}, "run_times": {"this_property": ["Our DFT code, r²SCAN single point with density of states (8 atoms, 396 k-points, 2,299-point k-mesh for the density of states): 32 s on 16 vCPUs (Intel Xeon)."]}}